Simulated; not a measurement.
{"material": "amorphous Hf₃₅Y₃₄Zr₃₁ oxynitride with 34% N", "family": "amorphous high-κ oxides", "design": {"base": "Hf", "second": "Zr", "second_percent": 31, "third": "Y", "third_percent": 34, "fourth": null, "fourth_percent": 0, "nitrogen": 34}, "nominal_atomic_percent": {"Hf": 13.65, "N": 20.74, "O": 40.26, "Y": 13.26, "Zr": 12.09}, "method": "One cell of this glass, which learned potentials quenched from the melt and DFT then relaxed. One cell's values scatter about the glass's. Springs kept the hot anions from pairing. So fast a quench leaves more disorder than a real glass has, and the composition may really crystallise or unmix. VASP then calculated the cells in r²SCAN+rVV10 at one k-point, without spin. A cell counts as relaxed if no force is over 0.15 eV/Å. A learned potential proposes how the ions follow a strain or a field, and directions in which it slides are pinned. That can leave one cell's modulus a fifth too high. The moduli are Voigt's averages, an upper bound. Neighbours are counted within 1.32 times the cation's usual distance to its three nearest anions, and their means are over the cations. The mean bond length averages each kind of bond's median. The formation energy is from the elements' crystals and molecules, whose runs had their own cutoff and k-meshes, with no correction. The electrons' responses are plain r²SCAN's. The spectrum is of independent electrons on a finer mesh, with the empty bands raised by HSE06's shift. Tauc's line is fitted where α is 30,000 to 200,000 per cm, and no gap is given where it ends well below the cells' lowest transitions. The index is at 633 nm, from ε∞ in a finite field, with that spectrum's dispersion.", "check_against_measurements": {"summary": "Against measurements on dense films and bulk glasses of oxides and oxynitrides, this method's mean error, and its root-mean-square error in a change, were: density 1% low and 5% (45 cases); Young's modulus 18% low and 21% (29 cases); index 1% high and 3% (34 cases); dielectric constant κ 3% low and 37% (76 cases); Tauc gap 13% low and 23% (31 cases, and 1 with no value). Over amorphous materials of all sorts, they were 1% high and 2% for 50 bond lengths, and 1% high and 13% for 53 coordination numbers. No formation energy or thermal conductivity was compared.", "properties": {"density": {"bar": "met", "least_change_taken_as_resolved": "12%"}, "Young's modulus": {"bar": "missed, with an error in a change of 21% (23% among films), against a bar of 11% and 64% for predicting no change", "least_change_taken_as_resolved": "26%"}, "refractive index": {"bar": "missed, with an error in a change of 4.1% among films, against a bar of 3.5% and 19% for predicting no change", "least_change_taken_as_resolved": "7%"}, "dielectric constant κ": {"bar": "missed, with an error in a change of 37% (45% among films), against a bar of 15% and 90% for predicting no change", "least_change_taken_as_resolved": "57%"}, "Tauc gap": {"bar": "missed, with an error in a change of 23%, against a bar of 9% and 39% for predicting no change", "least_change_taken_as_resolved": "26%"}, "mean bond length": {"bar": "missed, with an error in a change of 2.7% among films, against a bar of 2% and 22% for predicting no change", "least_change_taken_as_resolved": "4%"}, "mean coordination number": {"bar": "missed, with an error in a change of 13% (15% among films), against a bar of 10% and 69% for predicting no change", "least_change_taken_as_resolved": "17%"}}}, "known_limit": "In the comparison with measurements, five of nine films with much La or Zr had a calculated κ of 1.6 to 1.8 times the measured one, though two of LaLuO₃ had a third too little. So a rise in κ that comes from adding either may not be real.", "atoms_in_the_cell": {"Hf": 13, "N": 20, "O": 41, "Y": 14, "Zr": 12}, "density_g_per_cm3": 6.645, "youngs_modulus_gpa": 126.696, "mean_coordination": 5.846, "mean_bond_length_angstrom": 2.207, "formation_energy_ev_per_atom": -3.03, "static_dielectric_constant": 19.527, "refractive_index": 2.289, "tauc_gap_ev": 3.635, "bulk_modulus_gpa": 115.353, "shear_modulus_gpa": 48.102, "electronic_dielectric_constant": 4.959, "hse06_gap_between_levels_at_gamma_ev": 3.731, "failures": [], "structure_from_the_learned_potential": {"cubic_cell_side_angstrom": 11.189, "positions_angstrom": {"Hf": [[4.122, 2.796, 6.364], [9.566, 2.516, 6.29], [1.429, 2.844, 8.047], [6.063, 7.437, 7.845], [6.52, 10.169, 9.217], [9.652, 11.071, 8.431], [9.232, 10.955, 5.037], [4.249, 10.798, 0.696], [0.144, 8.259, 7.669], [3.298, 8.501, 5.528], [3.544, 8.314, 9.437], [10.276, 5.653, 1.388], [5.457, 8.922, 2.724]], "N": [[4.067, 7.982, 7.284], [5.078, 3.01, 8.106], [8.496, 10.207, 9.835], [8.925, 4.195, 7.238], [9.267, 4.782, 10.782], [6.973, 6.537, 6.233], [8.634, 0.761, 6.839], [10.204, 9.125, 4.074], [5.631, 4.31, 3.051], [0.461, 6.957, 0.535], [5.941, 6.916, 2.24], [3.039, 6.753, 10.828], [2.789, 1.482, 7.212], [10.351, 6.933, 6.291], [3.162, 10.219, 9.975], [5.743, 0.276, 10.665], [9.649, 10.111, 1.612], [5.621, 8.387, 9.746], [11.014, 6.038, 3.485], [7.591, 9.908, 4.368]], "O": [[7.596, 4.277, 4.9], [1.818, 7.233, 8.396], [7.035, 9.225, 1.399], [0.188, 1.826, 6.723], [5.479, 11.162, 7.82], [1.68, 8.697, 3.326], [8.926, 1.7, 4.389], [8.647, 2.066, 10.817], [3.737, 3.723, 0.646], [0.118, 1.695, 0.894], [3.584, 10.459, 5.306], [8.966, 7.264, 1.091], [2.708, 0.827, 1.035], [6.004, 5.094, 0.027], [5.005, 8.079, 4.514], [3.925, 8.875, 1.409], [0.132, 0.451, 4.085], [4.973, 5.742, 8.285], [2.223, 6.678, 5.417], [5.419, 1.681, 5.307], [0.008, 4.193, 8.978], [0.087, 9.779, 9.128], [0.664, 4.274, 0.432], [7.567, 6.418, 9.014], [9.96, 9.715, 6.84], [2.824, 5.983, 2.555], [10.895, 1.349, 9.238], [2.513, 4.682, 8.749], [10.643, 3.738, 4.87], [7.341, 1.855, 1.937], [9.286, 4.027, 2.224], [5.183, 10.901, 2.486], [2.184, 2.198, 9.904], [1.355, 9.141, 6.219], [2.232, 3.997, 6.317], [6.991, 9.172, 7.307], [4.653, 4.825, 5.788], [1.556, 3.004, 2.955], [10.573, 7.096, 9.246], [1.013, 9.588, 0.804], [8.297, 6.842, 3.955]], "Y": [[10.3, 8.731, 10.981], [7.605, 3.644, 0.771], [6.749, 2.527, 3.823], [7.79, 0.181, 0.685], [6.895, 7.17, 0.053], [1.638, 0.191, 5.85], [4.41, 4.338, 9.813], [10.543, 2.412, 3.007], [5.785, 10.739, 5.787], [1.663, 4.767, 4.204], [6.664, 4.486, 7.093], [1.253, 0.078, 10.505], [4.133, 1.042, 9.025], [8.388, 8.209, 5.901]], "Zr": [[3.231, 5.796, 7.117], [0.218, 10.153, 2.642], [2.2, 7.605, 1.417], [9.355, 5.47, 8.857], [6.303, 5.992, 4.204], [10.422, 2.917, 10.57], [0.347, 7.651, 4.584], [8.592, 8.672, 2.7], [4.65, 5.336, 1.708], [2.063, 2.756, 1.03], [1.222, 5.948, 10.065], [9.412, 5.363, 5.08]]}}, "structure_relaxed_by_dft": {"cubic_cell_side_angstrom": 11.183, "positions_angstrom": {"Hf": [[4.115, 2.791, 6.371], [9.553, 2.515, 6.263], [1.411, 2.841, 8.044], [6.064, 7.426, 7.842], [6.535, 10.171, 9.196], [9.666, 11.088, 8.412], [9.234, 10.937, 5.035], [4.263, 10.789, 0.706], [0.154, 8.279, 7.67], [3.303, 8.49, 5.505], [3.555, 8.317, 9.43], [10.278, 5.652, 1.395], [5.469, 8.909, 2.725]], "N": [[4.067, 7.967, 7.274], [5.046, 3.026, 8.123], [8.517, 10.2, 9.824], [8.932, 4.217, 7.199], [9.268, 4.79, 10.755], [6.997, 6.516, 6.247], [8.605, 0.771, 6.841], [10.205, 9.104, 4.077], [5.527, 4.306, 3.116], [0.454, 6.956, 0.521], [5.946, 6.89, 2.269], [3.046, 6.741, 10.814], [2.785, 1.476, 7.224], [10.347, 6.938, 6.299], [3.155, 10.218, 9.974], [5.761, 0.282, 10.659], [9.658, 10.1, 1.615], [5.631, 8.395, 9.744], [10.988, 6.026, 3.478], [7.586, 9.895, 4.359]], "O": [[7.577, 4.265, 4.883], [1.821, 7.242, 8.405], [7.036, 9.195, 1.402], [0.179, 1.817, 6.705], [5.462, 11.159, 7.816], [1.697, 8.699, 3.341], [8.902, 1.677, 4.382], [8.663, 2.048, 10.766], [3.729, 3.718, 0.663], [0.118, 1.688, 0.882], [3.588, 10.453, 5.304], [8.965, 7.253, 1.093], [2.724, 0.821, 1.031], [5.99, 5.092, 0.042], [5.026, 8.07, 4.523], [3.942, 8.858, 1.407], [0.107, 0.45, 4.09], [4.957, 5.752, 8.299], [2.241, 6.66, 5.405], [5.435, 1.702, 5.325], [0.007, 4.203, 8.957], [0.088, 9.792, 9.126], [0.668, 4.279, 0.428], [7.549, 6.392, 9.015], [9.969, 9.735, 6.825], [2.794, 5.996, 2.547], [10.924, 1.376, 9.201], [2.489, 4.681, 8.738], [10.612, 3.732, 4.854], [7.37, 1.871, 1.914], [9.273, 4.006, 2.175], [5.199, 10.901, 2.491], [2.175, 2.219, 9.916], [1.369, 9.117, 6.217], [2.228, 3.982, 6.313], [6.989, 9.169, 7.3], [4.659, 4.822, 5.818], [1.534, 2.993, 2.958], [10.565, 7.118, 9.229], [1.027, 9.568, 0.814], [8.281, 6.844, 3.966]], "Y": [[10.29, 8.732, 10.969], [7.606, 3.623, 0.686], [6.718, 2.526, 3.788], [7.798, 0.169, 0.692], [6.896, 7.155, 0.051], [1.634, 0.183, 5.856], [4.369, 4.357, 9.829], [10.505, 2.403, 2.996], [5.79, 10.741, 5.785], [1.661, 4.751, 4.195], [6.657, 4.464, 7.121], [1.252, 0.078, 10.507], [4.145, 1.051, 9.042], [8.384, 8.205, 5.9]], "Zr": [[3.227, 5.79, 7.118], [0.236, 10.149, 2.655], [2.187, 7.623, 1.399], [9.357, 5.49, 8.819], [6.287, 5.971, 4.223], [10.435, 2.927, 10.554], [0.361, 7.63, 4.584], [8.599, 8.66, 2.715], [4.621, 5.337, 1.722], [2.059, 2.744, 1.034], [1.204, 5.947, 10.046], [9.381, 5.368, 5.109]]}}, "run_times": ["melt and quench on the learned potential PET-MAD-S 1.6 (with VASP's single points, to correct its pressure), 6 runs (100 atoms): 7,759 to 19,771 s each on 4 vCPUs (AMD EPYC).", "r²SCAN+rVV10 relaxation in VASP, 6 runs (100 atoms): 580 to 2,190 s each on 16 vCPUs (AMD EPYC).", "r²SCAN response to a field in VASP, 4 runs (100 atoms): 1,498 to 3,202 s each on 16 vCPUs (AMD EPYC, Intel Xeon).", "r²SCAN+rVV10 force constants in VASP, 4 runs (100 atoms): 747 to 950 s each on 16 vCPUs (AMD EPYC).", "r²SCAN+rVV10 elastic constants in VASP, 6 runs (100 atoms): 849 to 1,878 s each on 16 vCPUs (AMD EPYC, Intel Xeon).", "HSE06 levels in VASP, 4 runs (100 atoms): 264 to 596 s each on 16 vCPUs (AMD EPYC, Intel Xeon).", "r²SCAN optical spectrum in VASP, 4 runs (100 atoms): 714 to 974 s each on 16 vCPUs (AMD EPYC, Intel Xeon)."]}